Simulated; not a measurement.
{"formula": "Th3P4", "space_group": "I-43d", "property": "second-order optical susceptibility", "method": {"name": "r²SCAN perturbation theory to third order, for the electrons at low frequency with the ions held", "program": "The DFT code, with our own scripts for the figures over directions", "known_error": "The error of these figures isn't known, since our tests against measurement counted no such run."}, "notes": ["The response has local fields but no excitons, and keeps r²SCAN's own gap, which is about 0.6 eV on its k-mesh, though a mesh can miss the band edges.", "A direction in square brackets is a lattice vector's.", "The values leave out spin–orbit coupling.", "The remaining notes are on the crystal's structure and ground state.", "With spin–orbit coupling a gap in r²SCAN is usually too narrow, so it needn't be nearer the real one than the gap without."], "caution": "Some of these results are doubtful; see the notes after them.", "structure": {"cell": {"a": 8.674}, "sites": [["Th", "12a", 0.375, 0, 0.25], ["P", "16c", 0.078, 0.078, 0.078]], "relaxed_in": "r²SCAN", "starting_structure": "a measured one from the Crystallography Open Database"}, "values": {"powder_d_pm_per_V": null, "largest_d_with_pump_and_harmonic_polarised_alike_pm_per_V": null}, "ground_state": {"method": "r²SCAN", "program": "dft", "energy_above_hull_meV_per_atom": 0, "magnetic_order": "none"}, "notes_on_the_results": {"notes": ["This run failed a check, so its figures are only in these notes, as calculated, and aren't given as values. In r²SCAN the least direct gap is only 0.62 eV, under our limit of 0.7 eV, below which a response of third order depends strongly on the gap, and may not be converged.", "d = χ⁽²⁾/2 in pm/V, with x, y and z along a, b and c: d₁₄ = −52.0, and symmetry gives the rest.", "Kurtz and Perry's root mean square over orientations, as for a powder, is 44.0 pm/V. With the pump and its harmonic polarised alike, d reaches 60.1 pm/V, along [111].", "The electrons' refractive index at low frequency is 4.329. Miller's ratio, the powder's d over the cube of the mean susceptibility of 17.7, is 0.008 pm/V. The run bounds its own numerical error at 0.42 pm/V in an entry of d.", "The remaining notes are on the crystal's structure and ground state.", "At its size, the gap in r²SCAN is typically 20 to 40% too narrow, by our tests, and can be under half the real one."]}, "run_times": {"this_property": ["r²SCAN DFPT Raman tensors and χ⁽²⁾ with their ground state (14 atoms, 3×3×3 k-mesh, 6×6×6 k-mesh for the density and further k-points of its own for the field's response): 9.9 min on 16 vCPUs (Intel Xeon)."]}}